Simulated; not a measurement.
{"formula": "CuNiF5", "space_group": "Immm", "property": "relaxed structure and formation energy", "method": {"name": "r²SCAN+U (U = 3 eV on Cu and 2.4 eV on Ni)", "program": "dft", "known_error": "On oxides, oxysalts and halides of mono- and divalent Cu in our tests, each left out of the fit of its elements' energies, it missed measured formation enthalpies by 0.02 eV per atom on average. Its competing phases and elements may have used any of our builds. Put on one zero, their energies agreed within 0.13 meV per atom in nine of ten, but about one magnetic run in fifty ended in another state."}, "notes": ["A learned potential took the relaxation's first steps, and DFT finished it. No distortion of lower symmetry was looked for, except any that an order of spins or orbitals brings, so the crystal may be unstable against one.", "The hull is built from a list of measured and predicted phases of these elements, in the same method. Most of those were relaxed by a learned potential and then loosely by DFT, which in a few left the potential's cell as it was.", "The energies of the metals with a U, and of O₂, F₂ and Cl₂, each have a shift that is fitted to measured formation enthalpies.", "In our tests on fluorides of Cr and Co, the method favoured the metal's higher valence by about 0.2 eV per metal atom, which bears on the energy above the hull.", "A label such as F1 counts that element's sites, in the structure's order.", "The formation energy is relative to Cu's fitted energy, Ni's fitted energy and F₂'s fitted energy.", "Our list of phases has no other structure of this formula, so none was compared.", "Its gap is called direct or indirect in the zone of the magnetic cell, which is twice as large as the crystal's primitive cell and folds its bands.", "In our tests on five chlorides and bromides, the gap in r²SCAN with a U was up to 1.5 eV too narrow. We have tested no fluoride, whose gap may be several eV too narrow.", "r²SCAN+U can choose the wrong magnetic order, or give one to a crystal that really has none.", "Where Cu is beyond divalent, the gap and the moments can be false: r²SCAN with a U gave both to LaCuO₃, whose films are paramagnetic metals (Wang et al., arXiv:2504.07369, 2025)."], "values": {"formation_energy_eV_per_atom": -1.812, "energy_above_hull_meV_per_atom": 76, "band_gap_eV": 1.46, "gap_is_direct": false, "least_direct_gap_eV": 1.48, "density_g_per_cm3": 4.3, "volume_Å3_per_atom": 11.97, "magnetic_order": "antiferromagnetic", "kind_of_order_is_decided_in_this_method": true, "net_moment_μB_per_formula_unit": 0.0, "dimensions_of_bonding": 3, "is_polar": false, "nearest_neighbours_Å": {"Cu–F": 1.8, "Ni–F": 1.89}, "neighbours": {"Cu": "6 F (2 at 1.80, 2 at 1.88 and 2 at 1.90 Å) [CuF₆ octahedron]", "Ni": "6 F (2 at 1.89 and 4 at 2.16 Å, the nearest two 180° apart)", "F1": "2 Cu at 1.80 Å (180° apart)", "F2": "1 Cu at 1.90 Å and 2 Ni at 2.16 Å", "F3": "1 Cu at 1.88 Å and 1 Ni at 1.89 Å (Cu–F–Ni 180°)"}, "shortest_distances_of_other_pairs_Å": {"Cu–Ni": 3.57, "Cu–Cu": 3.61, "Ni–Ni": 3.61}, "lowest_mixture_of_other_formulas": [{"formula": "CuF3", "space_group": "R-3c", "share_of_atoms": 0.571, "formation_energy_eV_per_atom": -1.573, "structure_is_from": "our own calculations"}, {"formula": "NiF2", "space_group": "P4_2/mnm", "share_of_atoms": 0.429, "formation_energy_eV_per_atom": -2.309, "structure_is_from": "the Materials Project"}], "energy_above_that_mixture_meV_per_atom": 76}, "structure": {"cell": {"a": 3.608, "b": 6.169, "c": 7.53}, "sites": [["Cu", "2a", 0, 0, 0], ["Ni", "2c", 0.5, 0.5, 0], ["F", "2b", 0, 0.5, 0.5], ["F", "4g", 0, 0.3079, 0], ["F", "4i", 0, 0, 0.2493]], "relaxed_in": "r²SCAN+U (U = 3 eV on Cu and 2.4 eV on Ni)", "before_relaxation": {"source": "a calculated one from the Alexandria database", "space_group": "Immm", "cell": {"a": 3.666, "b": 6.302, "c": 7.623}, "sites": [["Cu", "2a", 0, 0, 0], ["Ni", "2c", 0.5, 0.5, 0], ["F", "2b", 0, 0.5, 0.5], ["F", "4g", 0, 0.3104, 0], ["F", "4i", 0, 0, 0.2471]]}}, "notes_on_the_results": {"notes": ["Through its 6 F, Cu shares corners with 2 Cu (Cu–F–Cu 180°) and 6 Ni. Through its 6 F, Ni shares edges with 2 Ni, and corners with 6 Cu.", "In its magnetic order, a distortion strains the crystal by up to 0.3% and shifts atoms by up to 0.02 Å, which is averaged out in the structure that is given. Before that averaging, Ni has 6 F (2 at 1.89, 2 at 2.14 and 2 at 2.18 Å).", "Occupations of the d shells' natural orbitals, out of 1 for each spin, with U = 3 eV on Cu and 2.4 eV on Ni: Cu, majority 0.99 × 4, 0.98 and minority 0.99 × 3, 0.46, 0.39; Ni, majority 1.00 × 3, 0.99, 0.96 and minority 1.00 × 2, 0.99, 0.12, 0.07."]}, "run_times": {"relaxation_and_ground_state": ["The learned potential PET-OMat, first guess at the structure, which DFT may not use (7 atoms): 9 s on 4 vCPUs (AMD EPYC).", "r²SCAN+U single point, 11 runs: from 9 s (7 atoms, 360 k-points, light settings) to 22 s (14 atoms, 180 k-points, spin-polarised, light settings) on 4 vCPUs, summing to 2.7 min.", "r²SCAN+U single point, 9 runs (spin-polarised): from 9 s (14 atoms, 180 k-points, light settings) to 15 s (28 atoms, 96 k-points, light settings) on 16 vCPUs (AMD EPYC), summing to 1.9 min.", "r²SCAN+U search for the lowest filling of the orbitals (7 atoms, 32 k-points, spin-polarised, light settings): 44 s on 4 vCPUs (AMD EPYC).", "r²SCAN+U single point (7 atoms, 144 k-points, spin-polarised): 21 s on 4 vCPUs (AMD EPYC).", "r²SCAN+U relaxation, 2 runs (spin-polarised): 11 s (14 atoms, 63 k-points, 6 steps) and 14 s (7 atoms, 500 k-points, 7 steps) on 16 vCPUs (AMD EPYC).", "r²SCAN+U single point with band energies, 2 runs (14 atoms, 243 k-points, spin-polarised): 12 s (bands at 15 k-points) and 20 s (bands at 108 k-points) on 16 vCPUs.", "Together these used 61 vCPU-minutes."]}}